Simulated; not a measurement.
{"formula": "BaAu2In", "space_group": "P6_3/mmc", "property": "electric field gradients and quadrupole couplings", "method": {"name": "r²SCAN", "program": "dft", "known_error": "These runs use's own PAW data, which differ from the ground state's."}, "notes": ["The gradients are for atoms at rest. Vzz is the tensor's principal value of largest size. A coupling is the size of eQVzz/h, for the isotope's tabulated quadrupole moment Q (Stone, IAEA, INDC(NDS)-0833, 2021).", "Spin–orbit coupling is left out, which can move the gradients at and beside Au and In. In our tests it moved some heavy elements' by next to nothing, and Bi's in Bi₂Se₃ by over half."], "caution": "Some of these results are doubtful; see the notes after them.", "values": {"sites": {"Ba": {"Vzz_1e21_V_per_m2": -9.07, "asymmetry": 0.0, "isotope": "137Ba", "quadrupole_coupling_size_MHz": 51.7, "highest_NQR_line_MHz": 25.9}, "Au": {"Vzz_1e21_V_per_m2": 25.2, "asymmetry": 0.0, "Vzz_axis": "along c", "isotope": "197Au", "quadrupole_coupling_size_MHz": 334, "highest_NQR_line_MHz": 167}, "In": {"Vzz_1e21_V_per_m2": 12.4, "asymmetry": 0.0, "isotope": "115In", "quadrupole_coupling_size_MHz": 232, "highest_NQR_line_MHz": 38.7}}}, "structure": {"cell": {"a": 4.79, "c": 11.191}, "sites": [["Ba", "2c", "1/3", "2/3", 0.25], ["Au", "4f", "1/3", "2/3", 0.5558], ["In", "2a", 0, 0, 0]], "relaxed_in": "r²SCAN", "starting_structure": "a calculated one from the Alexandria database"}, "ground_state": {"method": "r²SCAN", "program": "dft", "energy_above_hull_meV_per_atom": 80, "magnetic_order": "none"}, "notes_on_the_results": {"notes": ["By Löwdin's projections in the DFT code, Au's d orbitals hold 9.69 electrons, and dxy + dx²−y² − (dxz + dyz)/2 − dz² is −0.04, with z along the axis of Vzz. These counts move charge from anions to cations, so they compare only between sites with like neighbours, and to about 0.03 electron. A positive imbalance makes Vzz more positive, but uneven p orbitals, which aren't counted, often outweigh it.", "The gradient at Au is less sure than the known error says. Those of linear gold(I) were 11 to 38% too small, and those of square-planar gold(III) up to 1.9 mm/s off, most of all where the measured one is near zero.", "At Ba and In, a coarser mesh of k-points may change the gradient by up to a quarter, or by 0.04 × 10²¹ V/m² where it is small.", "The remaining notes are on the crystal's structure and ground state.", "Another structure of this formula, one from Alexandria in space group Pnma, lies 37 meV per atom below the crystal."]}, "run_times": {"this_property": ["r²SCAN single point with electric field gradients (8 atoms, 2,312 k-points): 84 s on 4 vCPUs (Intel Xeon).", "r²SCAN single point with electric field gradients on a coarser k-mesh as a check (8 atoms, 1,014 k-points): 39 s on 4 vCPUs (Intel Xeon).", "r²SCAN single point (8 atoms, 605 k-points): 13 s on 4 vCPUs (AMD EPYC).", "Together these used 9.1 vCPU-minutes."]}}